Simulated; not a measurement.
{"formula": "BaPO3F", "space_group": "P2_1/c", "property": "elastic stiffness", "method": {"name": "r²SCAN, from the stresses under strains of about 1% with the atoms relaxed, at 0 K", "program": "dft", "known_error": "In our tests of r²SCAN on semiconductors and insulators without moments, the bulk modulus was typically 6% from the measured one (167 crystals), and the shear modulus 4%, mostly too high (57)."}, "notes": ["The constants are the independent ones, in Voigt's notation, with x along a and y in the plane of a and b.", "The first three moduli are a polycrystal's, as Hill's means of Reuss's and Voigt's bounds, and they give the sound speeds and the Debye temperature. The hydrostatic bulk modulus is a single crystal's, in the limit of zero pressure. The minimum conductivity is Cahill's estimate of what vibrations alone would carry in the same solid fully disordered, at high temperature, and isn't the crystal's.", "An elastically stable crystal can still have unstable vibrations.", "The remaining notes are on the crystal's structure and ground state.", "The gap in r²SCAN is typically 20 to 30% too narrow, by our tests."], "values": {"bulk_modulus_GPa": 54.1, "shear_modulus_GPa": 23.7, "young_modulus_GPa": 62.1, "poisson_ratio": 0.31, "elastically_stable": true, "elastic_constants_GPa": {"C11": 76.6, "C12": 36.7, "C13": 44.1, "C22": 81.8, "C23": 45.9, "C33": 75.3, "C44": 30.1, "C55": 31.2, "C66": 28.2, "C15": -6.4, "C25": 7.3, "C35": -0.3, "C46": 1.0}, "density_g_per_cm3": 4.34, "hydrostatic_bulk_modulus_GPa": 54.1, "bulk_modulus_bounds_GPa": [54.1, 54.1], "shear_modulus_bounds_GPa": [22.4, 25.0], "universal_anisotropy_index": 0.59, "bulk_over_shear_modulus": 2.28, "young_moduli_along_x_y_z_GPa": [47.1, 49.4, 40.3], "linear_compressibilities_along_x_y_z_per_TPa": [7.02, 5.96, 5.54], "longitudinal_sound_speed_km_per_s": 4.44, "transverse_sound_speed_km_per_s": 2.34, "mean_sound_speed_km_per_s": 2.61, "debye_temperature_K": 316, "minimum_lattice_thermal_conductivity_W_per_m_K": 0.83}, "structure": {"cell": {"a": 9.307, "b": 8.716, "c": 9.178, "beta": 104.63}, "sites": [["Ba", "4e", 0.0263, 0.1768, 0.1905], ["Ba", "4e", 0.4307, 0.6778, 0.7897], ["P", "4e", 0.2221, 0.5715, 0.0321], ["P", "4e", 0.2774, 0.0578, 0.9805], ["O", "4e", 0.114, 0.0932, 0.9164], ["O", "4e", 0.1446, 0.6873, 0.1074], ["O", "4e", 0.164, 0.5666, 0.8624], ["O", "4e", 0.3237, 0.5993, 0.4424], ["O", "4e", 0.3338, 0.1023, 0.1442], ["O", "4e", 0.3895, 0.5723, 0.0853], ["F", "4e", 0.1763, 0.0934, 0.5859], ["F", "4e", 0.3582, 0.1786, 0.8933]], "relaxed_in": "r²SCAN", "starting_structure": "a calculated one from the Materials Project"}, "ground_state": {"method": "r²SCAN", "program": "dft", "energy_above_hull_meV_per_atom": 0, "magnetic_order": "none"}, "run_times": {"this_property": ["r²SCAN relaxation in a fixed cell for the elastic constants, 5 runs (48 atoms, 30 k-points): from 92 s (4 steps) to 2.7 min (5 steps) on 4 vCPUs (Intel Xeon), summing to 10 min.", "r²SCAN relaxation in a fixed cell for the elastic constants, 4 runs (48 atoms, 30 k-points): from 50 s to 80 s (both of those: 5 steps) on 16 vCPUs (AMD EPYC), summing to 4.3 min.", "Together these used 1.8 vCPU-hours."]}}